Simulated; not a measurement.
{"formula": "MgHgS2", "space_group": "P3m1", "property": "point defect", "of": {"defect": "Hg on S's site", "site": ["S", "1a", 0, 0, 0.6309]}, "method": {"name": "DD-RSH-CAM supercell at one k-point, with the atoms held where r²SCAN left them after a search in PBEsol, and corrected for its size", "program": "VASP 6.6.1, with our DFT code for the band gap and the permittivities, and pydefect 0.10.1 for the correction"}, "notes": ["Only the nearest neighbours are listed, so longer bonds may be left out."], "caution": "Some of these results are doubtful; see the notes after them.", "values": {"host_band_gap_eV": 2.3, "stable_charges": [2, 0], "transition_levels": [{"charges": "+2/0", "above_valence_band_eV": 1.93, "below_conduction_band_eV": 0.38}]}, "structure": {"cell": {"a": 4.108, "c": 6.66}, "sites": [["Mg", "1a", 0, 0, 0], ["Hg", "1b", "1/3", "2/3", 0.4892], ["S", "1a", 0, 0, 0.6309], ["S", "1b", "1/3", "2/3", 0.105]], "relaxed_in": "r²SCAN", "starting_structure": "a calculated one from the Open Quantum Materials Database"}, "ground_state": {"method": "r²SCAN", "program": "our DFT code", "energy_above_hull_meV_per_atom": 40, "magnetic_order": "none"}, "notes_on_the_results": {"notes": ["Charges from +2 to −4 were calculated, in a supercell of 48 atoms whose images lie 10.6 Å apart. There, at one mean-value k-point, away from Γ, VASP relaxed 22 defect structures with PBEsol, and then, with r²SCAN, the best at each charge that the defect held. A relaxation stops, often at its first step in the second functional, once it is predicted to gain under 4 meV more in the first or 8 meV in the second, and that gain is counted. One that runs out of steps may have up to 50 meV left. The size correction (after Kumagai and Oba) uses a static permittivity of 10.0 to 12.1 by axis. Of two sites it is on the one that is lowest at a charge of −4, by 2.41 eV in PBEsol. Its other charges were started only there, and on another site its levels may differ.", "VASP then ran DD-RSH-CAM on five of the defect's structures and on the perfect cell, with the atoms held. Those are the states that were stable in r²SCAN or might become so, and the hybrid hasn't tested any other charge. The valence-band top is the perfect cell's highest level, moved by r²SCAN's step from its k-point to the true top, and the gap of 2.3 eV is DD-RSH-CAM's by our DFT code. These values leave out spin–orbit coupling, which narrows the ground state's gap by 0.03 eV. DD-RSH-CAM's share of exact exchange falls from 100% at short range to 18% at long range, which is the inverse of the crystal's electronic permittivity, and is half way between at 0.4 Å.", "As the Fermi level rises through the gap, the defect's charge goes from +2 to 0. (+2/0) lies 1.93 eV above the valence-band top and 0.38 eV below the conduction-band bottom. It takes more than one electron at once (negative U), and there the charge +1 lies 0.28 eV higher. No negative state was found to be stable in the gap (though the crossing (0/−1) lies only 0.45 eV inside the conduction band).", "Counting from the valence-band top, the study from r²SCAN's energies, in HSE06's gap of 1.7 eV, has (+2/0) at 1.35 eV. That puts (+2/0) 0.37 eV below HSE06's conduction-band bottom.", "At a charge of 0, it has 3 Hg at 2.93 to 3.42 Å, 3 Mg at 3.07 to 3.57 Å and 4 S at 3.17 to 3.32 Å, where S had 1 Mg at 2.46 Å and 3 Hg at 2.55 Å, and lies 1.5 Å off the site, and one Mg atom has moved 1.4 Å away from the defect's site. At a charge of +2, it has 3 Hg at 3.06 to 3.09 Å, 1 Mg at 3.43 Å and 2 S at 3.72 Å, where S had 1 Mg at 2.46 Å and 3 Hg at 2.55 Å, and lies 0.4 Å off the site, and one Mg atom has moved 1.3 Å away from the defect's site.", "At a charge of −4 at least one starting structure didn't settle, or rearranged the whole cell, and is left out.", "The remaining notes are on the crystal's structure and ground state.", "Another structure of this formula, one from Alexandria in space group Pna2_1, lies 5 meV per atom below the crystal.", "Without spin–orbit coupling, a narrow gap in r²SCAN of a compound of Sb, Te, Hg or Tl can be too wide as well as too narrow."], "on_the_method": {"known_error": "This sort of defect wasn't checked systematically, but donors' levels deeper than 0.1 eV were 0.4 eV from measured ones on average, and anion vacancies' 0.2 eV."}}, "run_times": {"this_property": ["Our DFT code, r²SCAN DFPT permittivity and Born charges with their ground state (4 atoms, 288 k-points, 1,125-point k-mesh for the density and further k-points of its own for the field's response): 47 s on 4 vCPUs (AMD EPYC).", "Our DFT code, RPA@r²SCAN dielectric matrix at one q-point with its ground state (4 atoms, 9 k-points, 874 empty bands, 150 eV screening cutoff): 25 s on 4 vCPUs (Intel Xeon).", "Our DFT code, DD-RSH-CAM single point (4 atoms, 196 k-points): 34 s on 16 vCPUs (Intel Xeon).", "Our DFT code, r²SCAN single point (4 atoms, 144 k-points): 5 s on 4 vCPUs (Intel Xeon).", "Our DFT code, HSE06 single point (4 atoms, 196 k-points): 22 s on 16 vCPUs (Intel Xeon).", "Our DFT code, r²SCAN single point with band energies (4 atoms, 240 k-points, bands at 4 k-points): 5 s on 4 vCPUs (Intel Xeon).", "Our DFT code, r²SCAN DFPT Γ-point phonons, permittivity and Born charges with their ground state (4 atoms, 288 k-points, 1,125-point k-mesh for the density and further k-points of its own for the field's response): 25 s on 16 vCPUs (AMD EPYC).", "pydefect, finite-size charge corrections, 31 runs: 2 to 3 s each on 4 vCPUs, summing to 71 s.", "Its runs, timed or not, include those on the perfect crystal, and the semilocal search for the defect's structures."]}}